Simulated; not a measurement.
{"material": "amorphous SiO₂/largely crystalline HfO₂ with an oxide layer of 50% Dy and 50% Ra", "family": "dipole layers between amorphous silica and largely crystalline hafnia", "design": {"dopant": "Dy", "codopant": "Ra", "share": 50}, "added_cations_1e14_per_cm2": {"Dy": 3.63, "Ra": 3.63}, "method": "Learned potentials made this structure. NEP89 quenched the two films, and PET-MAD relaxed them, and then, with every mass set to 25 u, melted the middle of the stack at 5000 K, held it at 3200 K for 4.5 ps, cooled it to 1400 K in 9 ps and then to 100 K, and relaxed it. r²SCAN in our DFT code at 500 eV (PAW, Γ point, dipole correction) then relaxed it for up to 12 steps, towards 0.12 eV/Å. Atoms tagged 0 stayed where the potentials put them, and those tagged 2 moved as one body. The undoped stacks' and crystalline oxides' values were calculated beforehand in our DFT code, with the same PAW files. A threshold shift is the vacuum step of a blank, which is the same stack with a layer of HfO₂, less this stack's. The learned potential is poor for open 4f shells, so it melted Y in place of Dy, and only the DFT relaxation tells the two apart. There Dy is trivalent, with its 4f electrons held in the core, so their levels are left out of the gap.", "check_against_measurements": "This method missed its check: for six elements, differences between mean shifts were 0.32 V off, where 0.25 was allowed and predicting no change gives 0.44. That supports a large change's direction, and not its size. The other quantities are unchecked. Measured with Dy alone, in other stacks: about −0.25 V from a 1 nm cap, of which an unknown share reached the interface (Van Elshocht et al., Journal of Vacuum Science and Technology B 27, 209, 2009). No measured shift was compared for Ra.", "limits": "There is no silicon channel, gate metal or fixed charge, and the layer was put at the interface by hand. The potentials have no explicit long-range electrostatics. PET-MAD's energies favour large dipoles more than r²SCAN's do, so it probably exaggerates differences between layers. The slab's free faces can set its gap. The melt's height is fixed by an assumed volume for each oxide, which the added thickness mostly repeats.", "note": "This is one small glass. Its step scatters from glass to glass by 0.6 to 1.2 V, depending on the layer, so only the mean of many is a prediction. A state's shares are as our DFT code divides it among the atoms, and another division would give other shares.", "caution": "Some of these results are doubtful; see the notes after them.", "zero_of_the_shifts": "The blank only adds HfO₂ to HfO₂, which should shift nothing, yet its vacuum step lies 0.26 ± 0.05 V from that of the stack with no layer, for an unknown cause. So the zero of these shifts is unsure by about that much, and those from the blank were mostly more negative than the measured ones.", "threshold_shift_of_all_cells_V": {"mean": -0.805, "standard_error": 0.084, "cells": 126, "mean_from_the_stack_with_no_layer": -0.534}, "r2SCAN": {"vacuum_step_hafnia_less_silica_eV": -0.339, "slab_gap_eV": 3.674, "highest_filled_state_shares": {"Si": 0.0, "O": 0.94, "Hf": 0.06, "Ra": 0.0, "Dy": 0.0}, "lowest_empty_state_shares": {"Si": 0.08, "O": 0.58, "Hf": 0.19, "Ra": 0.1, "Dy": 0.04}, "threshold_shift_V": -1.743, "largest_force_left_eV_per_angstrom": 0.064, "dopants": {"Dy": {"effective_coordination_number": 5.04, "oxygen_bond_angstrom": 2.256, "share_of_its_oxygens_on_Si": 0.8, "share_of_its_oxygens_on_Hf": 0.3}, "Ra": {"effective_coordination_number": 5.87, "oxygen_bond_angstrom": 2.797, "share_of_its_oxygens_on_Si": 0.7, "share_of_its_oxygens_on_Hf": 0.6}}, "Si_O_Si_bridges": 37, "oxygens_on_one_Si": 22, "O_O_bonds": 0}, "structure_from_the_learned_potentials": {"cell_angstrom": [10.5, 10.5, 30.0], "elements": "Si Si Si O O Si O Si O O O O O Si O Si O Si O O O Si O O Si O O O O O Si Si Si O Si Si O Si O O O O Si O Si O O O O O Si Si O O O Si Si O O O Si O O Si O O O O O O O O Hf O O O Hf O O O O O O O O O O O Hf Hf O O O O Hf O Hf Hf Hf Hf Hf O O O O Hf O Hf O Hf Hf O O O O Hf O O Hf O Hf Hf Hf O O Hf Hf O Hf Hf O O O O Hf O O O O O O O O O O Ra O Ra O O O Dy O Ra O Ra O Dy Dy Dy O O", "tags": "100000100111101010100010000011111100110000011010001111111110111101101000122212212212222111111221112121211212122211211122211221112212212111221221111111111111111111", "positions_angstrom": [[3.462, 5.168, 11.577], [4.351, 6.326, 8.994], [2.448, 8.462, 8.145], [2.838, 4.144, 6.305], [7.627, 9.33, 5.448], [5.653, 1.527, 7.895], [5.265, 0.615, 9.142], [7.677, 0.293, 6.142], [6.146, 0.677, 6.575], [7.447, 7.034, 15.892], [9.699, 8.324, 10.099], [4.005, 6.295, 10.57], [4.662, 8.776, 13.647], [7.079, 5.138, 6.248], [4.794, 0.945, 13.191], [1.261, 4.443, 6.555], [0.426, 2.84, 10.038], [0.442, 7.311, 6.496], [4.316, 9.681, 11.154], [1.574, 8.473, 6.762], [0.241, 3.421, 5.754], [9.214, 2.897, 6.07], [5.711, 5.848, 13.476], [8.537, 1.519, 5.411], [8.112, 7.9, 6.078], [5.745, 7.101, 8.836], [7.882, 7.853, 7.699], [10.353, 6.924, 7.947], [10.464, 1.521, 14.731], [1.373, 9.739, 15.941], [9.83, 6.836, 9.471], [0.606, 8.981, 10.548], [7.305, 5.765, 16.861], [0.234, 5.703, 10.3], [7.291, 6.694, 8.688], [4.309, 4.074, 6.984], [7.514, 6.184, 18.46], [4.606, 1.984, 14.493], [3.362, 9.729, 8.493], [4.557, 2.524, 7.296], [8.149, 4.062, 5.686], [8.451, 0.153, 7.56], [8.473, 1.536, 8.428], [0.65, 0.065, 10.324], [3.915, 0.082, 9.826], [7.405, 5.312, 7.839], [1.639, 8.257, 9.554], [3.285, 7.091, 8.06], [7.002, 2.208, 8.498], [9.685, 7.836, 5.643], [4.072, 9.971, 12.784], [5.891, 4.324, 13.031], [8.296, 6.398, 9.893], [8.966, 9.916, 14.853], [9.29, 0.939, 17.088], [2.119, 9.817, 17.337], [10.348, 1.444, 10.622], [8.902, 1.258, 9.961], [0.709, 8.418, 12.061], [4.376, 4.826, 8.418], [9.133, 0.925, 15.479], [8.514, 4.611, 16.852], [2.321, 4.271, 10.752], [1.0, 4.312, 9.769], [0.984, 4.418, 8.175], [3.051, 1.31, 10.357], [3.078, 2.523, 14.295], [9.368, 2.627, 7.668], [5.491, 9.867, 18.939], [7.318, 6.586, 5.513], [1.026, 5.926, 5.917], [5.529, 4.662, 6.058], [1.224, 9.649, 20.477], [3.826, 6.367, 22.766], [6.314, 1.12, 24.525], [3.826, 9.866, 22.768], [6.57, 2.858, 20.451], [6.356, 6.367, 22.569], [1.109, 6.363, 22.59], [5.184, 4.521, 20.868], [6.313, 4.618, 24.523], [3.514, 1.113, 24.586], [5.191, 1.278, 20.896], [8.753, 8.114, 24.589], [1.068, 4.613, 24.546], [6.313, 8.123, 24.519], [9.083, 2.86, 22.774], [10.482, 1.684, 12.201], [6.915, 9.726, 20.458], [4.056, 8.321, 19.329], [5.938, 4.933, 16.654], [7.806, 1.194, 20.703], [3.109, 4.72, 17.329], [6.355, 9.874, 22.565], [2.365, 6.364, 24.169], [2.842, 2.555, 19.504], [0.9, 6.374, 20.442], [9.025, 4.605, 18.934], [10.201, 1.111, 23.069], [9.167, 1.204, 19.132], [7.606, 9.865, 24.153], [2.925, 0.704, 17.522], [1.11, 9.865, 22.588], [10.457, 3.012, 18.87], [7.858, 2.746, 18.695], [2.365, 2.862, 24.169], [3.132, 8.544, 17.498], [10.198, 4.611, 23.071], [2.306, 7.786, 20.134], [7.606, 6.364, 24.156], [2.365, 9.864, 24.17], [9.082, 9.862, 22.772], [10.34, 4.591, 20.945], [0.222, 1.07, 20.7], [6.358, 2.863, 22.566], [1.194, 3.06, 20.481], [7.71, 4.64, 20.487], [10.443, 8.148, 20.958], [7.606, 2.861, 24.155], [3.513, 8.114, 24.585], [4.944, 4.616, 23.05], [0.781, 6.46, 12.948], [3.912, 4.487, 19.07], [1.11, 2.858, 22.587], [3.829, 2.865, 22.77], [6.491, 6.359, 20.395], [4.212, 1.053, 19.094], [2.304, 4.877, 20.251], [4.943, 8.118, 23.047], [4.946, 1.116, 23.049], [10.385, 6.091, 18.751], [1.069, 8.115, 24.546], [8.752, 4.611, 24.587], [7.674, 7.906, 20.561], [10.199, 8.114, 23.071], [4.81, 6.429, 19.038], [8.432, 9.884, 19.085], [5.214, 8.138, 20.972], [1.07, 1.116, 24.546], [8.756, 1.11, 24.588], [8.001, 2.031, 15.063], [9.083, 6.363, 22.777], [3.512, 4.615, 24.584], [0.902, 9.813, 18.484], [5.295, 2.846, 18.707], [3.941, 6.523, 15.548], [10.275, 4.861, 13.323], [9.455, 8.257, 17.325], [0.606, 7.485, 14.511], [2.492, 10.428, 12.946], [4.538, 4.032, 12.007], [2.465, 2.059, 12.229], [5.067, 1.509, 15.944], [1.546, 2.805, 16.505], [7.333, 3.913, 12.474], [7.154, 7.955, 13.396], [2.683, 5.841, 12.827], [0.628, 9.75, 14.007], [9.105, 3.084, 13.388], [6.637, 2.862, 16.663], [5.579, 3.3, 14.281], [3.111, 10.156, 20.076]]}, "structure_after_r2SCAN": {"cell_angstrom": [10.5, 10.5, 30.0], "elements": "Si Si Si O O Si O Si O O O O O Si O Si O Si O O O Si O O Si O O O O O Si Si Si O Si Si O Si O O O O Si O Si O O O O O Si Si O O O Si Si O O O Si O O Si O O O O O O O O Hf O O O Hf O O O O O O O O O O O Hf Hf O O O O Hf O Hf Hf Hf Hf Hf O O O O Hf O Hf O Hf Hf O O O O Hf O O Hf O Hf Hf Hf O O Hf Hf O Hf Hf O O O O Hf O O O O O O O O O O Ra O Ra O O O Dy O Ra O Ra O Dy Dy Dy O O", "tags": "100000100111101010100010000011111100110000011010001111111110111101101000122212212212222111111221112121211212122211211122211221112212212111221221111111111111111111", "positions_angstrom": [[3.47, 5.17, 11.579], [4.351, 6.326, 8.994], [2.448, 8.462, 8.145], [2.838, 4.144, 6.305], [7.627, 9.33, 5.448], [5.653, 1.527, 7.895], [5.261, 0.614, 9.136], [7.677, 0.293, 6.142], [6.146, 0.677, 6.575], [7.286, 6.989, 15.95], [9.698, 8.362, 10.043], [3.978, 6.307, 10.558], [4.516, 8.845, 13.669], [7.079, 5.138, 6.248], [4.716, 1.004, 13.126], [1.261, 4.443, 6.555], [0.402, 2.865, 10.018], [0.442, 7.311, 6.496], [4.252, 9.713, 11.145], [1.574, 8.473, 6.762], [0.241, 3.421, 5.754], [9.214, 2.897, 6.07], [5.784, 5.839, 13.344], [8.537, 1.519, 5.411], [8.112, 7.9, 6.078], [5.745, 7.101, 8.836], [7.882, 7.853, 7.699], [10.353, 6.924, 7.947], [10.452, 1.51, 14.694], [1.389, 9.752, 15.936], [9.828, 6.854, 9.47], [0.6, 8.992, 10.543], [7.242, 5.71, 16.907], [0.241, 5.729, 10.288], [7.291, 6.694, 8.688], [4.309, 4.074, 6.984], [7.516, 6.13, 18.488], [4.581, 2.043, 14.441], [3.362, 9.729, 8.493], [4.557, 2.524, 7.296], [8.149, 4.062, 5.686], [8.451, 0.153, 7.56], [8.473, 1.536, 8.428], [0.639, 0.078, 10.317], [3.891, 0.114, 9.82], [7.405, 5.312, 7.839], [1.637, 8.266, 9.55], [3.285, 7.091, 8.06], [7.002, 2.208, 8.498], [9.685, 7.836, 5.643], [3.988, 10.026, 12.767], [5.92, 4.305, 12.951], [8.301, 6.406, 9.884], [8.979, 9.901, 14.833], [9.327, 0.916, 17.068], [2.138, 9.704, 17.333], [10.348, 1.465, 10.612], [8.901, 1.26, 9.955], [0.693, 8.401, 12.043], [4.376, 4.826, 8.418], [9.14, 0.908, 15.466], [8.469, 4.581, 16.831], [2.315, 4.285, 10.742], [0.996, 4.331, 9.773], [0.984, 4.418, 8.175], [3.023, 1.356, 10.307], [3.061, 2.599, 14.242], [9.368, 2.627, 7.668], [5.482, 9.772, 18.925], [7.318, 6.586, 5.513], [1.026, 5.926, 5.917], [5.529, 4.662, 6.058], [1.241, 9.558, 20.475], [3.858, 6.284, 22.767], [6.345, 1.037, 24.526], [3.858, 9.783, 22.768], [6.588, 2.791, 20.447], [6.387, 6.284, 22.569], [1.14, 6.28, 22.59], [5.207, 4.437, 20.874], [6.344, 4.535, 24.523], [3.545, 1.03, 24.587], [5.233, 1.176, 20.902], [8.785, 8.031, 24.589], [1.099, 4.53, 24.546], [6.345, 8.04, 24.519], [9.114, 2.777, 22.774], [10.48, 1.719, 12.18], [6.913, 9.669, 20.444], [4.058, 8.224, 19.321], [5.893, 4.838, 16.742], [7.838, 1.134, 20.711], [3.077, 4.636, 17.342], [6.387, 9.79, 22.565], [2.396, 6.281, 24.17], [2.843, 2.47, 19.483], [0.905, 6.296, 20.436], [9.033, 4.546, 18.912], [10.232, 1.028, 23.069], [9.174, 1.129, 19.124], [7.638, 9.782, 24.154], [3.014, 0.543, 17.538], [1.141, 9.782, 22.588], [10.465, 2.953, 18.872], [7.862, 2.674, 18.686], [2.396, 2.779, 24.169], [3.109, 8.406, 17.494], [10.229, 4.528, 23.072], [2.316, 7.705, 20.141], [7.637, 6.281, 24.156], [2.396, 9.781, 24.17], [9.114, 9.779, 22.772], [10.356, 4.519, 20.953], [0.235, 0.985, 20.687], [6.389, 2.78, 22.566], [1.204, 2.996, 20.465], [7.733, 4.567, 20.483], [10.46, 8.064, 20.968], [7.637, 2.778, 24.155], [3.545, 8.031, 24.586], [4.976, 4.533, 23.05], [0.793, 6.46, 12.951], [3.919, 4.408, 19.03], [1.142, 2.775, 22.587], [3.86, 2.782, 22.77], [6.505, 6.295, 20.395], [4.216, 0.966, 19.116], [2.304, 4.796, 20.22], [4.975, 8.035, 23.048], [4.977, 1.033, 23.049], [10.376, 6.033, 18.758], [1.1, 8.032, 24.546], [8.783, 4.528, 24.587], [7.664, 7.855, 20.605], [10.23, 8.031, 23.072], [4.818, 6.348, 19.041], [8.39, 9.838, 19.044], [5.21, 8.059, 20.971], [1.101, 1.032, 24.546], [8.787, 1.027, 24.588], [7.983, 1.986, 15.047], [9.115, 6.28, 22.777], [3.544, 4.532, 24.584], [0.921, 9.709, 18.479], [5.309, 2.743, 18.707], [3.983, 6.443, 15.544], [10.272, 4.858, 13.249], [9.441, 8.2, 17.242], [0.63, 7.463, 14.515], [2.411, 10.49, 12.892], [4.545, 4.018, 11.947], [2.428, 2.106, 12.221], [5.019, 1.535, 15.884], [1.598, 2.607, 16.563], [7.331, 3.795, 12.39], [7.018, 8.102, 13.578], [2.691, 5.828, 12.831], [0.628, 9.734, 14.024], [9.095, 3.075, 13.387], [6.63, 2.802, 16.673], [5.584, 3.332, 14.236], [3.124, 10.072, 20.109]]}, "notes_on_the_results": {"known_limit": "Where our DFT code holds a lanthanide's 4f shell in the core, it uses pslibrary's PAW files with an added f projector. That projector was set by agreement with VASP, so a repeat in VASP isn't wholly independent. "}, "run_times": ["melt and quench of 2 cells with the learned potential PET-MAD, 64 runs (162 atoms): 3,016 to 5,166 s each on 4 vCPUs (AMD EPYC, Intel Xeon).", "r²SCAN relaxation in our DFT code, 126 runs (162 atoms): 286 to 3,027 s each on 16 vCPUs (AMD EPYC, Intel Xeon).", "HSE06 single point in our DFT code, 4 runs (162 atoms): 567 to 840 s each on 16 vCPUs (AMD EPYC)."]}